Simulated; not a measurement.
{"formula": "MnGe2F6", "space_group": "P2_1/c", "property": "infrared spectrum", "method": {"name": "r²SCAN+U (U = 1.7 eV on Mn), from the harmonic vibrations at Γ and the Born charges, with those charges from Berry phases, and with the electronic permittivity in HSE06", "program": "dft", "known_error": "In our tests of r²SCAN on 200 measured infrared and Raman lines of 41 crystals, half of the frequencies were within 1.6% and nine in ten within 7%, soft ones worst, but no intensity was compared with a measurement; none of those tests was on a magnet."}, "notes": ["In our tests HSE06's electronic permittivity was 5% below the measured one in MnO, and 7 to 25% below PBEsol+U's in four oxides.", "By symmetry, the optical modes are 12Ag + 12Bg, seen in Raman spectra alone; and 14Au + 13Bu, seen in infrared spectra alone.", "Only a few kinds of bond are examined in naming a mode's motion, so it may also stretch others.", "The lines are at their harmonic, transverse frequencies. Stability away from Γ wasn't calculated. Intensities are areas, averaged over directions and for a mole of the formula as it's written. A relative one has the largest as 100, and is null where symmetry forbids the line. Brackets give the direction of the field that is absorbed. Only the main shares of the kinetic energy are given.", "The remaining notes are on the crystal's structure and ground state.", "In our tests on five chlorides and bromides, the gap in r²SCAN with a U was up to 1.5 eV too narrow. We have tested no fluoride, whose gap may be several eV too narrow.", "r²SCAN+U can choose the wrong magnetic order, or give one to a crystal that really has none."], "caution": "Some of these results are doubtful; see the notes after them.", "structure": {"cell": {"a": 5.07, "b": 5.927, "c": 10.871, "beta": 114.17}, "sites": [["Mn", "2a", 0, 0, 0], ["Ge", "4e", 0.3469, 0.1218, 0.3456], ["F", "4e", 0.2415, 0.2132, 0.1667], ["F", "4e", 0.2378, 0.096, 0.887], ["F", "4e", 0.2825, 0.7626, 0.6087]], "relaxed_in": "r²SCAN+U (U = 1.7 eV on Mn)", "starting_structure": "a guess, made by putting other elements into another crystal's structure, and relaxing or resizing it with learned potentials"}, "values": {"infrared_active_lines": 27, "strongest_line_cm-1": 429, "its_intensity_km_per_mol": 628, "total_intensity_km_per_mol": 2635, "highest_polar_longitudinal_frequency_cm-1": 578, "lines": [{"frequency_cm-1": 44, "symmetry": "Au (∥ b)", "relative_intensity": 0, "raman_active": false, "kinetic_energy": "Ge 44%, F 40%, Mn 16%", "motion": "shifts GeF₃ groups"}, {"frequency_cm-1": 50, "symmetry": "Ag", "relative_intensity": null, "raman_active": true, "kinetic_energy": "Ge 59%, F 41%", "motion": "shifts GeF₃ groups"}, {"frequency_cm-1": 51, "symmetry": "Bu (⊥ b)", "relative_intensity": 1, "raman_active": false, "kinetic_energy": "F 47%, Ge 29%, Mn 24%"}, {"frequency_cm-1": 64, "symmetry": "Au (∥ b)", "relative_intensity": 2, "raman_active": false, "kinetic_energy": "Ge 62%, F 30%", "motion": "shifts GeF₃ groups"}, {"frequency_cm-1": 65, "symmetry": "Bg", "relative_intensity": null, "raman_active": true, "kinetic_energy": "Ge 65%, F 35%", "motion": "shifts GeF₃ groups"}, {"frequency_cm-1": 71, "symmetry": "Ag", "relative_intensity": null, "raman_active": true, "kinetic_energy": "F 88%", "motion": "turns GeF₃ groups"}, {"frequency_cm-1": 78, "symmetry": "Bu (⊥ b)", "relative_intensity": 1, "raman_active": false, "kinetic_energy": "F 71%, Ge 26%", "motion": "turns GeF₃ groups"}, {"frequency_cm-1": 83, "symmetry": "Bg", "relative_intensity": null, "raman_active": true, "kinetic_energy": "F 51%, Ge 49%", "motion": "shifts GeF₃ groups"}, {"frequency_cm-1": 94, "symmetry": "Ag", "relative_intensity": null, "raman_active": true, "kinetic_energy": "Ge 54%, F 46%", "motion": "shifts GeF₃ groups"}, {"frequency_cm-1": 97, "symmetry": "Au (∥ b)", "relative_intensity": 0, "raman_active": false, "kinetic_energy": "F 88%", "motion": "turns GeF₃ groups"}, {"frequency_cm-1": 99, "symmetry": "Bg", "relative_intensity": null, "raman_active": true, "kinetic_energy": "Ge 67%, F 33%", "motion": "shifts GeF₃ groups"}, {"frequency_cm-1": 102, "symmetry": "Bu (⊥ b)", "relative_intensity": 0, "raman_active": false, "kinetic_energy": "F 69%, Ge 22%", "motion": "turns GeF₃ groups"}, {"frequency_cm-1": 106, "symmetry": "Ag", "relative_intensity": null, "raman_active": true, "kinetic_energy": "Ge 60%, F 40%", "motion": "shifts GeF₃ groups"}, {"frequency_cm-1": 108, "symmetry": "Au (∥ b)", "relative_intensity": 0, "raman_active": false, "kinetic_energy": "F 51%, Ge 27%, Mn 22%", "motion": "turns GeF₃ groups"}, {"frequency_cm-1": 126, "symmetry": "Bu (⊥ b)", "relative_intensity": 3, "raman_active": false, "kinetic_energy": "F 57%, Mn 24%, Ge 19%", "motion": "turns GeF₃ groups"}, {"frequency_cm-1": 131, "symmetry": "Bg", "relative_intensity": null, "raman_active": true, "kinetic_energy": "F 95%", "motion": "turns GeF₃ groups"}, {"frequency_cm-1": 135, "symmetry": "Au (∥ b)", "relative_intensity": 0, "raman_active": false, "kinetic_energy": "F 71%, Mn 22%"}, {"frequency_cm-1": 140, "symmetry": "Bg", "relative_intensity": null, "raman_active": true, "kinetic_energy": "F 97%", "motion": "turns GeF₃ groups"}, {"frequency_cm-1": 164, "symmetry": "Au (∥ b)", "relative_intensity": 0, "raman_active": false, "kinetic_energy": "Mn 51%, F 46%"}, {"frequency_cm-1": 166, "symmetry": "Ag", "relative_intensity": null, "raman_active": true, "kinetic_energy": "F 86%", "motion": "turns GeF₃ groups"}, {"frequency_cm-1": 174, "symmetry": "Bu (⊥ b)", "relative_intensity": 21, "raman_active": false, "kinetic_energy": "Mn 49%, F 47%"}, {"frequency_cm-1": 175, "symmetry": "Au (∥ b)", "relative_intensity": 0, "raman_active": false, "kinetic_energy": "F 55%, Mn 33%"}, {"frequency_cm-1": 182, "symmetry": "Bu (⊥ b)", "relative_intensity": 20, "raman_active": false, "kinetic_energy": "F 51%, Mn 45%"}, {"frequency_cm-1": 186, "symmetry": "Ag", "relative_intensity": null, "raman_active": true, "kinetic_energy": "F 83%, Ge 17%", "motion": "turns GeF₃ groups"}, {"frequency_cm-1": 207, "symmetry": "Bg", "relative_intensity": null, "raman_active": true, "kinetic_energy": "F 81%, Ge 19%", "motion": "bends GeF₃ groups"}, {"frequency_cm-1": 211, "symmetry": "Bu (⊥ b)", "relative_intensity": 0, "raman_active": false, "kinetic_energy": "F 69%, Ge 16%", "motion": "bends GeF₃ groups"}, {"frequency_cm-1": 225, "symmetry": "Au (∥ b)", "relative_intensity": 1, "raman_active": false, "kinetic_energy": "F 70%, Mn 15%", "motion": "bends GeF₃ groups"}, {"frequency_cm-1": 225, "symmetry": "Ag", "relative_intensity": null, "raman_active": true, "kinetic_energy": "F 95%", "motion": "bends GeF₃ groups"}, {"frequency_cm-1": 227, "symmetry": "Bg", "relative_intensity": null, "raman_active": true, "kinetic_energy": "F 85%, Ge 15%"}, {"frequency_cm-1": 272, "symmetry": "Au (∥ b)", "relative_intensity": 23, "raman_active": false, "kinetic_energy": "Mn 53%, F 41%", "motion": "stretches Mn–F"}, {"frequency_cm-1": 281, "symmetry": "Ag", "relative_intensity": null, "raman_active": true, "kinetic_energy": "F 96%", "motion": "bends GeF₃ groups"}, {"frequency_cm-1": 281, "symmetry": "Bg", "relative_intensity": null, "raman_active": true, "kinetic_energy": "F 90%", "motion": "bends GeF₃ groups"}, {"frequency_cm-1": 285, "symmetry": "Bu (⊥ b)", "relative_intensity": 16, "raman_active": false, "kinetic_energy": "Mn 49%, F 41%", "motion": "stretches Mn–F"}, {"frequency_cm-1": 308, "symmetry": "Au (∥ b)", "relative_intensity": 0, "raman_active": false, "kinetic_energy": "F 69%, Mn 21%", "motion": "bends GeF₃ groups"}, {"frequency_cm-1": 312, "symmetry": "Bu (⊥ b)", "relative_intensity": 10, "raman_active": false, "kinetic_energy": "F 58%, Mn 32%", "motion": "stretches Mn–F"}, {"frequency_cm-1": 326, "symmetry": "Ag", "relative_intensity": null, "raman_active": true, "kinetic_energy": "F 77%, Ge 23%", "motion": "bends GeF₃ groups"}, {"frequency_cm-1": 327, "symmetry": "Bg", "relative_intensity": null, "raman_active": true, "kinetic_energy": "F 88%", "motion": "bends GeF₃ groups"}, {"frequency_cm-1": 354, "symmetry": "Bu (⊥ b)", "relative_intensity": 10, "raman_active": false, "kinetic_energy": "F 71%, Mn 15%", "motion": "bends GeF₃ groups"}, {"frequency_cm-1": 357, "symmetry": "Au (∥ b)", "relative_intensity": 25, "raman_active": false, "kinetic_energy": "F 57%, Mn 26%, Ge 17%", "motion": "stretches Mn–F"}, {"frequency_cm-1": 414, "symmetry": "Ag", "relative_intensity": null, "raman_active": true, "kinetic_energy": "F 80%, Ge 20%", "motion": "stretches Ge–F antisymmetrically"}, {"frequency_cm-1": 417, "symmetry": "Bg", "relative_intensity": null, "raman_active": true, "kinetic_energy": "F 83%, Ge 17%", "motion": "stretches Ge–F antisymmetrically"}, {"frequency_cm-1": 422, "symmetry": "Ag", "relative_intensity": null, "raman_active": true, "kinetic_energy": "F 82%, Ge 18%", "motion": "stretches Ge–F antisymmetrically"}, {"frequency_cm-1": 425, "symmetry": "Bu (⊥ b)", "relative_intensity": 98, "raman_active": false, "kinetic_energy": "F 81%, Ge 19%", "motion": "stretches Ge–F antisymmetrically"}, {"frequency_cm-1": 429, "symmetry": "Bu (⊥ b)", "relative_intensity": 100, "raman_active": false, "kinetic_energy": "F 83%, Ge 16%", "motion": "stretches Ge–F antisymmetrically"}, {"frequency_cm-1": 430, "symmetry": "Au (∥ b)", "relative_intensity": 0, "raman_active": false, "kinetic_energy": "F 77%, Ge 22%", "motion": "stretches Ge–F antisymmetrically"}, {"frequency_cm-1": 435, "symmetry": "Au (∥ b)", "relative_intensity": 9, "raman_active": false, "kinetic_energy": "F 84%, Ge 16%", "motion": "stretches Ge–F antisymmetrically"}, {"frequency_cm-1": 503, "symmetry": "Au (∥ b)", "relative_intensity": 65, "raman_active": false, "kinetic_energy": "F 85%", "motion": "stretches Ge–F symmetrically"}, {"frequency_cm-1": 513, "symmetry": "Bu (⊥ b)", "relative_intensity": 12, "raman_active": false, "kinetic_energy": "F 83%, Ge 17%", "motion": "stretches Ge–F symmetrically"}, {"frequency_cm-1": 528, "symmetry": "Bg", "relative_intensity": null, "raman_active": true, "kinetic_energy": "F 79%, Ge 21%", "motion": "stretches Ge–F"}, {"frequency_cm-1": 547, "symmetry": "Ag", "relative_intensity": null, "raman_active": true, "kinetic_energy": "F 86%", "motion": "stretches Ge–F symmetrically"}, {"frequency_cm-1": 548, "symmetry": "Bg", "relative_intensity": null, "raman_active": true, "kinetic_energy": "F 84%, Ge 16%", "motion": "stretches Ge–F"}]}, "ground_state": {"method": "r²SCAN+U", "program": "dft", "energy_above_hull_meV_per_atom": 44, "magnetic_order": "antiferromagnetic"}, "notes_on_the_results": {"notes": ["The second strongest line, at 425 cm⁻¹, is 98% as strong as the strongest, so a small error could make them change places.", "The Born charges, as means over directions and each element's atoms, are 2.56 for Mn, 2.29 for Ge and −1.19 for F. A line's dipole needn't follow from the mean Born charges, since their principal values run from −2.32 to −0.51 for F.", "The remaining notes are on the crystal's structure and ground state.", "The crystal's relaxation moved far from the starting structure."]}, "run_times": {"this_property": ["r²SCAN+U finite-difference Γ-point phonons with their ground state (18 atoms, 36 k-points, spin-polarised): 7.2 min on 16 vCPUs (AMD EPYC).", "r²SCAN+U single point with Berry-phase polarisation, 28 runs (18 atoms, 60 k-points, spin-polarised): 8 to 24 s each on 16 vCPUs (AMD EPYC), summing to 9.3 min.", "HSE06 single point (18 atoms, 12 k-points, spin-polarised): 29 s on 16 vCPUs (AMD EPYC).", "HSE06 DFPT permittivity and Born charges with their ground state (18 atoms, 12 k-points, further k-points of its own for the field's response, spin-polarised): 4.5 min on 32 vCPUs (AMD EPYC).", "Together these used 6.9 vCPU-hours."]}}